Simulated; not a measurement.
{"formula": "Pd7Pt2", "space_group": "P-31m", "property": "magnetic ground state among collinear orders", "method": {"name": "r²SCAN", "program": "dft", "known_error": "On metals with no moment on V to Ni or in an f shell in our tests, it told rightly whether a magnet has a net moment or is an antiferromagnet in 4 of 7, gave moments to 7 of 18 that have no magnetic order, and made weak magnets' moments several times too large. Its competing phases and elements may have used any of our builds. Put on one zero, their energies agreed within 0.13 meV per atom in nine of ten, but about one magnetic run in fifty ended in another state."}, "notes": ["The moments are spins alone, and a site's is that within a sphere whose radius is about 0.4 of its atom's shortest bond.", "A label such as Pd1 counts that element's sites, in the structure's order.", "The values with spin–orbit coupling rest on a further run, with no atom moved and the spins started along c. All the others leave it out.", "The magnetic orders were compared without spin–orbit coupling, which is strong on Pt, and can change which is lowest."], "caution": "Some of these results are doubtful; see the notes after them.", "values": {"magnetic_order": "ferromagnetic", "kind_of_order_is_decided_in_this_method": true, "net_moment_μB_per_formula_unit": 3.6, "magnetisation_T": 0.31, "site_moments_μB": {"Pd1": 0.34, "Pd2": 0.42, "Pt": 0.45}, "spin_polarisation_at_fermi_level_percent": -47, "with_spin_orbit": {"sizes_of_spin_moments_μB": {"Pd": 0.24, "Pt": 0.22}, "net_spin_moment_μB_per_formula_unit": 2.02}, "without_it_on_the_same_k_points": {"sizes_of_spin_moments_μB": {"Pd": {"from": 0.32, "to": 0.42}, "Pt": 0.42}, "net_spin_moment_μB_per_formula_unit": 3.52}, "list_of_orders": [{"order": "parallel spins", "energy_meV_per_magnetic_atom": 0}, {"order": "no moments", "energy_meV_per_magnetic_atom": 8.7}]}, "structure": {"cell": {"a": 4.792, "c": 6.803}, "sites": [["Pd", "1a", 0, 0, 0], ["Pd", "6k", 0.3338, 0, 0.3342], ["Pt", "2c", "1/3", "2/3", 0]], "relaxed_in": "r²SCAN", "starting_structure": "a calculated one from the Alexandria database"}, "ground_state": {"method": "r²SCAN", "program": "dft", "energy_above_hull_meV_per_atom": 7}, "notes_on_the_results": {"notes": ["By their coarse meshes of k-points, the list's energies can be several meV off.", "The polarisation is averaged over about 0.1 eV, and is negative since it favours the minority spin.", "DFT often gives a metal weak moments that the real one lacks, so this one's may not be real.", "This is the lowest state found from 12 collinear starts. The list's distances and energies, per Pd or Pt atom, are from rougher runs with fewer k-points, on the structure relaxed from parallel spins. With the two compared states relaxed and with the full k-points, the best other state lies 5.6 meV per Pd or Pt atom higher."]}}